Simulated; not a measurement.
{"formula": "RbTh2Se6", "space_group": "Immm", "property": "relaxed structure and formation energy", "method": {"name": "r²SCAN+rVV10", "program": "our DFT code", "known_error": "On compounds with a large volume per atom in our tests, it missed measured formation enthalpies by 0.06 eV per atom and volumes by 1.7% on average. Its competing phases and elements may have used one too. Put on one zero, their energies agreed within 0.13 meV per atom in nine of ten, but about one magnetic run in fifty ended in another state."}, "notes": ["A learned potential took the relaxation's first steps, and DFT finished it. No distortion of lower symmetry was looked for, except any that an order of spins or orbitals brings, so the crystal may be unstable against one.", "The values with spin–orbit coupling rest on a further run, with no atom moved. All the others leave it out. In our tests on ThN and ThTe, the coupling raised the formation energy by 0.01 eV per atom in our DFT code, but by 0.06 and 0.03 in VASP.", "The hull is built from a list of measured and predicted phases of these elements, in the same method. Most of those were relaxed by a learned potential and then loosely by DFT, which in a few left the potential's cell as it was.", "In our tests the cohesive energies of Th to Cm missed by up to 1 eV per atom.", "The states at the Fermi level are averaged over about 0.1 eV.", "A label such as Se1 counts that element's sites, in the structure's order.", "The formation energy is relative to bcc Rb, fcc Th and trigonal Se.", "Our list of phases has no other structure of this formula, so none was compared.", "Thorium has no stable isotope, so this crystal is radioactive."], "values": {"formation_energy_eV_per_atom": -1.696, "energy_above_hull_meV_per_atom": 0, "cohesive_energy_eV_per_atom": 5.0, "band_gap_eV": 0.0, "states_at_fermi_level_per_eV_per_atom": 0.08, "unenhanced_sommerfeld_coefficient_mJ_per_K2_per_mol_of_atoms": 0.19, "density_g_per_cm3": 6.42, "volume_Å3_per_atom": 29.41, "magnetic_order": "none", "formation_energy_with_spin_orbit_eV_per_atom": -1.695, "band_gap_with_spin_orbit_eV": 0.0, "states_at_fermi_level_with_spin_orbit_per_eV_per_atom": 0.08, "dimensions_of_bonding": 3, "is_polar": false, "nearest_neighbours_Å": {"Se–Se": 2.73, "Th–Se": 2.97, "Rb–Se": 3.49}, "neighbours": {"Rb": "8 Se at 3.49 Å", "Th": "8 Se (2 at 2.97 and 6 at 3.00 Å)", "Se1": "4 Th (2 at 2.97 and 2 at 3.00 Å)", "Se2": "2 Se at 2.73 and 2.83 Å, 2 Th at 3.00 Å and 2 Rb at 3.49 Å"}, "lowest_mixture_of_other_formulas": [{"formula": "Th2Se5", "space_group": "Pbcn", "share_of_atoms": 0.648, "formation_energy_eV_per_atom": -1.8, "structure_is_from": "the Materials Project"}, {"formula": "Rb2ThSe3", "space_group": "C2/m", "share_of_atoms": 0.222, "formation_energy_eV_per_atom": -1.828, "structure_is_from": "Alexandria"}, {"formula": "Rb2Se5", "space_group": "P2_12_12_1", "share_of_atoms": 0.13, "formation_energy_eV_per_atom": -0.71, "structure_is_from": "the Materials Project"}], "energy_above_that_mixture_meV_per_atom": -31}, "structure": {"cell": {"a": 4.229, "b": 5.564, "c": 22.504}, "sites": [["Rb", "2a", 0, 0, 0], ["Th", "4j", 0.5, 0, 0.3213], ["Se", "4i", 0, 0, 0.2284], ["Se", "8l", 0, 0.2455, 0.3941]], "relaxed_in": "r²SCAN+rVV10", "before_relaxation": {"source": "a calculated one from the Materials Project", "space_group": "Immm", "cell": {"a": 4.243, "b": 5.593, "c": 22.81}, "sites": [["Rb", "2a", 0, 0, 0], ["Th", "4j", 0.5, 0, 0.3207], ["Se", "4i", 0, 0, 0.2288], ["Se", "8l", 0, 0.2441, 0.3927]]}}, "notes_on_the_results": {"notes": ["Through its 8 Se, Th shares faces with 2 Th, edges with 4 Th, and corners with 2 Th. That count leaves out Rb.", "The relaxed crystal is itself among the listed phases, one from the Materials Project, and the Materials Project or the COD lists a sample in its space group.", "No moments survive from a start with parallel spins."]}, "run_times": {"relaxation_and_ground_state": ["Our DFT code, r²SCAN+rVV10 single point, 2 runs (9 atoms): 11 s (200 k-points, light settings) and 15 s (40 k-points, spin-polarised) on 4 vCPUs (AMD EPYC).", "Our DFT code, r²SCAN+rVV10 single point, 2 runs (9 atoms): 10 s (200 k-points, spin-polarised, light settings) and 14 s (392 k-points) on 16 vCPUs (AMD EPYC).", "Our DFT code, r²SCAN+rVV10 relaxation, 2 runs (9 atoms): 13 s (160 k-points, 6 steps) and 15 s (392 k-points, 5 steps) on 16 vCPUs (AMD EPYC).", "Our DFT code, r²SCAN+rVV10 single point with band energies (9 atoms, 160 k-points, bands at 176 k-points): 14 s on 16 vCPUs (AMD EPYC).", "Our DFT code, r²SCAN+rVV10 single point with density of states (9 atoms, 144 k-points, 1,152-point k-mesh for the density of states): 12 s on 16 vCPUs (Intel Xeon).", "Our DFT code, r²SCAN+rVV10+SOC single point with density of states (9 atoms, 144 k-points, 1,152-point k-mesh for the density of states): 38 s on 16 vCPUs (AMD EPYC).", "Together these used 33 vCPU-minutes."]}}